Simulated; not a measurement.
{"series": "H2* + F* → HF* + H* on Ir(111)", "what_changes": "the layer that covers the face", "about": "These values are gathered from the members' own records, and the series may have further members that aren't given here. A pair of members is compared in the methods that have both. The methods disagree on it if two put it in opposite orders, each by more than any stated margin, and it's otherwise too close to tell if one is within that margin. Signs are counted likewise. A percentage is null where the mean size is within the margin. Agreement between methods doesn't show that they're right.", "quantities": [{"quantity": "the top above the reactants, in eV", "methods_and_checks": ["Plane-wave PAW DFT. rev-vdW-DF2 made the structures and vibrations, from starts that learned potentials proposed, and r²SCAN+rVV10, optB88-vdW and RPBE are single points on those structures. optB88-vdW is close kin to rev-vdW-DF2, so their agreement shows little. RPBE has no dispersion, so it binds large fragments too weakly, to the slab and to each other. A star marks what is adsorbed. Energies are electronic, with no zero-point energy unless they say so. PET-MAD ran with D3 dispersion. A covered cell keeps its whole layer, and no barrier to getting through that is counted. Against 15 barriers of small molecules on Ru, Rh, Ir and NiAl, derived from measurements (three are those of functionals that match molecular beams, one of them RPBE), the mean absolute error was 0.41 eV (46% of the mean size) in rev-vdW-DF2, 0.50 (55%) in r²SCAN+rVV10, 0.35 (39%) in optB88-vdW and 0.16 (18%) in RPBE. On average rev-vdW-DF2 put the 7 from the gas 0.56 eV (77%) too low, the 5 splittings on the surface 0.29 eV (31%) too low and the 3 recombinations 0.28 eV (22%) too high. In rev-vdW-DF2, 29 differences between them of over 0.2 eV (0.87 on average) were 58% off, and 86% had the right sign. So rev-vdW-DF2 missed our pass mark (0.2 eV and 25%, with differences under 50% off and 85% right in sign). RPBE met it. Trends between faces are barely tested. No measured case had a halogen, a precursor or a large ligand, or was on Mo or a silicide. That check is of clean faces. Among spectators only two values were checked, water's binding among O on Ru and CO's barrier to burning among O on Rh (with 0.44 of a layer, against the measured 0.5), and the mean absolute error was 0.18 eV (20% of the mean size) in rev-vdW-DF2, 0.33 (37%) in r²SCAN+rVV10, 0.18 (21%) in optB88-vdW and 0.27 (30%) in RPBE. These are too few for a pass."], "members": [{"member": "none", "note": "In DFT a rough band between a minimum of the reactants and one of the products showed no saddle above both, so the top is the highest minimum on it.", "rev-vdW-DF2": 0.0, "r²SCAN+rVV10": -0.01, "optB88-vdW": 0.0, "RPBE": 0.02}, {"member": "F*, 8 in the cell, or 7.8 a nm²", "note": "Its own record lists doubts.", "rev-vdW-DF2": 0.12, "r²SCAN+rVV10": 0.16, "optB88-vdW": 0.14, "RPBE": 0.16}], "agreement": {"margin": 0.05, "all methods but RPBE": {"on_each_member's_sign": {"agree": 1, "disagree": 0, "too_close_to_tell": 1}, "on_each_pair's_order": {"agree": 1, "disagree": 0}}, "all methods": {"on_each_member's_sign": {"agree": 1, "disagree": 0, "too_close_to_tell": 1}, "on_each_pair's_order": {"agree": 1, "disagree": 0}}, "r²SCAN+rVV10 against rev-vdW-DF2": {"on_each_member's_sign": {"agree": 1, "disagree": 0, "too_close_to_tell": 1}, "on_each_pair's_order": {"agree": 1, "disagree": 0}, "mean_difference": 0.015, "mean_absolute_difference_as_percent_of_the_mean_size": 41.7, "mean_absolute_difference_in_changes_between_members_as_percent_of_their_mean_size": 41.7}, "optB88-vdW against rev-vdW-DF2": {"on_each_member's_sign": {"agree": 1, "disagree": 0, "too_close_to_tell": 1}, "on_each_pair's_order": {"agree": 1, "disagree": 0}, "mean_difference": 0.01, "mean_absolute_difference_as_percent_of_the_mean_size": 16.7, "mean_absolute_difference_in_changes_between_members_as_percent_of_their_mean_size": 16.7}, "RPBE against rev-vdW-DF2": {"on_each_member's_sign": {"agree": 1, "disagree": 0, "too_close_to_tell": 1}, "on_each_pair's_order": {"agree": 1, "disagree": 0}, "mean_difference": 0.03, "mean_absolute_difference_as_percent_of_the_mean_size": 50.0, "mean_absolute_difference_in_changes_between_members_as_percent_of_their_mean_size": 16.7}}}]}